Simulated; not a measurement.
{"material": "amorphous Ga₀.₆Ti₀.₄O₁.₀₃N₀.₄₄ on GaN", "family": "amorphous insulators on GaN and silicon carbide", "design": {"channel": "GaN", "host": "Ga", "guest": "Ti", "share": 0.4, "nitrogen": 0.3}, "what": "one periodic stack of amorphous Ga₀.₆Ti₀.₄O₁.₀₃N₀.₄₄ and GaN(0001), with two interfaces", "formula": "Ga150Ti20H18N144O58", "method": "Quenched from the melt with the learned potential PET-MAD, and partly relaxed in r²SCAN with the channel's inner planes held. The barriers use this stack's line-up, HSE06 edges for the channel, and dielectric-dependent PBE0 edges for the vibrating glass. The channel is two mirrored halves, whose backs are capped with hydrogen and face each other across a gap.", "check_against_measurements": {"summary": "Barriers for holes were compared with 18 photoemission values from three groups, mostly of simple oxides on GaN. A change of insulator within one group's values was 0.63 eV off, against 1.03 eV for predicting no change, but among the metal oxides alone it was hardly better than predicting no change. Barriers for electrons failed the same check (1.6 eV off, no better than no change), and oxynitrides, the interface's own dipole and the other properties are unchecked.", "properties": {"barrier for holes": {"bar": "missed, with an error in a change of 0.63 eV, where 0.5 was allowed and predicting no change gives 1.03", "least_change_taken_as_resolved": "0.65 eV"}}, "failed": {"barrier for electrons": "an error in a change of 1.63 eV, against a bar of 0.50 and 1.60 for predicting no change"}}, "known_limit": "Against 12 measured cases on GaN and SiC, ten of this method's conduction edges were within about 0.8 eV, as often high as low. MgO's was about 3 eV too low, and that of an oxide of Al and Ti 1.5 eV too high. So a change in the barrier for electrons between insulators was no better than predicting none.", "caveats": ["By our own rule, a cell is partly crystallised if its cations' strongest Bragg peak is over half a perfect crystal's. Glassy ones have 0.15 to 0.4 of it, and some lie between.", "The hybrid's gaps of these glasses can miss those of real films by about 2 eV either way. Silica's is 9.9 eV against a measured 8.9 (Afanas'ev and Stesmans, 2000), and MgO's barriers on GaN are 2.3 eV for holes and 0.1 for electrons, against a measured 1.2 and 2.8 (Supardan and colleagues, 2019)."], "against_photoemission": "This very pair wasn't compared. In the check's Ga₂O₃ on GaN, the insulator's conduction edge over the channel's valence edge is 0.38 eV below one group's measured value, and the barrier for holes is within 0.1 eV of one group's measured value. Nitrogen moves the valence edge, and this design may miss by another amount.", "quench_ps": 14.4, "partly_crystallised": false, "strongest_bragg_peak_of_the_cations": 0.195, "barriers_ev": {"electrons": 1.019, "holes": -0.246}, "r2scan_gap_at_one_k_point_ev": 1.219, "largest_force_left_ev_angstrom": 0.059, "structure_from_learned_potential": {"lattice_angstrom": [[9.567, 5.524, 0.0], [-9.567, 5.524, 0.0], [0.0, 0.0, 46.415]], "sites_fractional": [["Ga", 0.998, 0.5017, 0.6029], ["Ga", 0.1659, 0.8309, 0.6054], ["Ga", 0.0023, 0.0017, 0.606], ["Ga", 0.1623, 0.3334, 0.6048], ["Ga", 0.3338, 0.6679, 0.6037], ["Ga", 0.3337, 0.1664, 0.6035], ["Ga", 0.4967, 0.5013, 0.6036], ["Ga", 0.6694, 0.8385, 0.6037], ["Ga", 0.4999, 0.002, 0.6022], ["Ga", 0.6618, 0.3345, 0.605], ["Ga", 0.8335, 0.6708, 0.6042], ["Ga", 0.83, 0.1647, 0.603], ["N", 0.1663, 0.6663, 0.5904], ["N", 0.3315, 0.9989, 0.59], ["N", 0.1675, 0.1695, 0.5914], ["N", 0.3284, 0.4988, 0.5909], ["N", 0.5016, 0.8349, 0.59], ["N", 0.4971, 0.3346, 0.5903], ["N", 0.6653, 0.669, 0.5907], ["N", 0.8372, 0.0013, 0.5901], ["N", 0.6651, 0.171, 0.5901], ["N", 0.8292, 0.5009, 0.5913], ["N", 0.0015, 0.8348, 0.5909], ["N", 0.9977, 0.334, 0.5903], ["Ga", 0.1669, 0.6672, 0.5484], ["Ga", 0.3326, 0.9995, 0.5483], ["Ga", 0.1664, 0.1668, 0.5489], ["Ga", 0.3323, 0.4995, 0.5486], ["Ga", 0.5005, 0.8334, 0.5481], ["Ga", 0.4996, 0.3333, 0.5484], ["Ga", 0.6668, 0.6672, 0.5485], ["Ga", 0.8344, 0.9999, 0.5484], ["Ga", 0.6666, 0.1677, 0.5482], ["Ga", 0.8324, 0.5, 0.5487], ["Ga", 0.0006, 0.8339, 0.5489], ["Ga", 0.0001, 0.3334, 0.5484], ["N", 0.0, 0.5, 0.5348], ["N", 0.1667, 0.8333, 0.5348], ["N", 0.0, 0.0, 0.5348], ["N", 0.1667, 0.3333, 0.5348], ["N", 0.3333, 0.6667, 0.5348], ["N", 0.3333, 0.1667, 0.5348], ["N", 0.5, 0.5, 0.5348], ["N", 0.6667, 0.8333, 0.5348], ["N", 0.5, 0.0, 0.5348], ["N", 0.6667, 0.3333, 0.5348], ["N", 0.8333, 0.6667, 0.5348], ["N", 0.8333, 0.1667, 0.5348], ["Ga", 0.0, 0.5, 0.4926], ["Ga", 0.1667, 0.8333, 0.4926], ["Ga", 0.0, 0.0, 0.4926], ["Ga", 0.1667, 0.3333, 0.4926], ["Ga", 0.3333, 0.6667, 0.4926], ["Ga", 0.3333, 0.1667, 0.4926], ["Ga", 0.5, 0.5, 0.4926], ["Ga", 0.6667, 0.8333, 0.4926], ["Ga", 0.5, 0.0, 0.4926], ["Ga", 0.6667, 0.3333, 0.4926], ["Ga", 0.8333, 0.6667, 0.4926], ["Ga", 0.8333, 0.1667, 0.4926], ["N", 0.1667, 0.6667, 0.4788], ["N", 0.3333, 1.0, 0.4788], ["N", 0.1667, 0.1667, 0.4788], ["N", 0.3333, 0.5, 0.4788], ["N", 0.5, 0.8333, 0.4788], ["N", 0.5, 0.3333, 0.4788], ["N", 0.6667, 0.6667, 0.4788], ["N", 0.8333, 1.0, 0.4788], ["N", 0.6667, 0.1667, 0.4788], ["N", 0.8333, 0.5, 0.4788], ["N", 0.0, 0.8333, 0.4788], ["N", 1.0, 0.3333, 0.4788], ["Ga", 0.1667, 0.6667, 0.4366], ["Ga", 0.3333, 1.0, 0.4366], ["Ga", 0.1667, 0.1667, 0.4366], ["Ga", 0.3333, 0.5, 0.4366], ["Ga", 0.5, 0.8333, 0.4366], ["Ga", 0.5, 0.3333, 0.4366], ["Ga", 0.6667, 0.6667, 0.4366], ["Ga", 0.8333, 1.0, 0.4366], ["Ga", 0.6667, 0.1667, 0.4366], ["Ga", 0.8333, 0.5, 0.4366], ["Ga", 0.0, 0.8333, 0.4366], ["Ga", 1.0, 0.3333, 0.4366], ["N", 0.0, 0.5, 0.4228], ["N", 0.1667, 0.8333, 0.4228], ["N", 0.0, 0.0, 0.4228], ["N", 0.1667, 0.3333, 0.4228], ["N", 0.3333, 0.6667, 0.4228], ["N", 0.3333, 0.1667, 0.4228], ["N", 0.5, 0.5, 0.4228], ["N", 0.6667, 0.8333, 0.4228], ["N", 0.5, 0.0, 0.4228], ["N", 0.6667, 0.3333, 0.4228], ["N", 0.8333, 0.6667, 0.4228], ["N", 0.8333, 0.1667, 0.4228], ["Ga", 0.0, 0.5, 0.3807], ["Ga", 0.1667, 0.8333, 0.3807], ["Ga", 0.0, 0.0, 0.3807], ["Ga", 0.1667, 0.3333, 0.3807], ["Ga", 0.3333, 0.6667, 0.3807], ["Ga", 0.3333, 0.1667, 0.3807], ["Ga", 0.5, 0.5, 0.3807], ["Ga", 0.6667, 0.8333, 0.3807], ["Ga", 0.5, 0.0, 0.3807], ["Ga", 0.6667, 0.3333, 0.3807], ["Ga", 0.8333, 0.6667, 0.3807], ["Ga", 0.8333, 0.1667, 0.3807], ["N", 0.1667, 0.6667, 0.3669], ["N", 0.3333, 1.0, 0.3669], ["N", 0.1667, 0.1667, 0.3669], ["N", 0.3333, 0.5, 0.3669], ["N", 0.5, 0.8333, 0.3669], ["N", 0.5, 0.3333, 0.3669], ["N", 0.6667, 0.6667, 0.3669], ["N", 0.8333, 1.0, 0.3669], ["N", 0.6667, 0.1667, 0.3669], ["N", 0.8333, 0.5, 0.3669], ["N", 0.0, 0.8333, 0.3669], ["N", 1.0, 0.3333, 0.3669], ["H", 0.3333, 1.0, 0.3449], ["H", 0.1667, 0.1667, 0.3449], ["H", 0.3333, 0.5, 0.3449], ["H", 0.5, 0.8333, 0.3449], ["H", 0.6667, 0.6667, 0.3449], ["H", 0.6667, 0.1667, 0.3449], ["H", 0.8333, 0.5, 0.3449], ["H", 0.0, 0.8333, 0.3449], ["H", 1.0, 0.3333, 0.3449], ["Ga", 0.0011, 0.5004, 0.9995], ["Ga", 0.1667, 0.8339, 0.001], ["Ga", 0.0003, 0.9988, 0.9984], ["Ga", 0.1663, 0.332, 0.0055], ["Ga", 0.3318, 0.6682, 0.0018], ["Ga", 0.3376, 0.1697, 0.998], ["Ga", 0.4967, 0.494, 0.0021], ["Ga", 0.6632, 0.8326, 0.9995], ["Ga", 0.4987, 0.0003, 0.9989], ["Ga", 0.6679, 0.338, 0.9976], ["Ga", 0.8331, 0.6657, 0.0075], ["Ga", 0.8271, 0.1581, 0.9965], ["N", 0.1642, 0.6645, 0.0148], ["N", 0.3332, 0.0017, 0.0131], ["N", 0.1682, 0.1666, 0.0138], ["N", 0.3316, 0.4999, 0.015], ["N", 0.4985, 0.834, 0.0145], ["N", 0.5026, 0.332, 0.0143], ["N", 0.6648, 0.6657, 0.0138], ["N", 0.8326, 0.9962, 0.0131], ["N", 0.6676, 0.1704, 0.0121], ["N", 0.8354, 0.4991, 0.0141], ["N", 0.9999, 0.8324, 0.0146], ["N", 0.9957, 0.3288, 0.0121], ["Ga", 0.1662, 0.6663, 0.0564], ["Ga", 0.3343, 0.0009, 0.0554], ["Ga", 0.1674, 0.1654, 0.0562], ["Ga", 0.3337, 0.5008, 0.0572], ["Ga", 0.5001, 0.8343, 0.0561], ["Ga", 0.5005, 0.3321, 0.0559], ["Ga", 0.6653, 0.6674, 0.0568], ["Ga", 0.8335, 0.9999, 0.0552], ["Ga", 0.6669, 0.1673, 0.0547], ["Ga", 0.8331, 0.4977, 0.0566], ["Ga", 0.0017, 0.835, 0.0569], ["Ga", 0.9977, 0.332, 0.0558], ["N", 0.0, 0.5, 0.0697], ["N", 0.1667, 0.8333, 0.0697], ["N", 0.0, 0.0, 0.0697], ["N", 0.1667, 0.3333, 0.0697], ["N", 0.3333, 0.6667, 0.0697], ["N", 0.3333, 0.1667, 0.0697], ["N", 0.5, 0.5, 0.0697], ["N", 0.6667, 0.8333, 0.0697], ["N", 0.5, 0.0, 0.0697], ["N", 0.6667, 0.3333, 0.0697], ["N", 0.8333, 0.6667, 0.0697], ["N", 0.8333, 0.1667, 0.0697], ["Ga", 0.0, 0.5, 0.1119], ["Ga", 0.1667, 0.8333, 0.1119], ["Ga", 0.0, 0.0, 0.1119], ["Ga", 0.1667, 0.3333, 0.1119], ["Ga", 0.3333, 0.6667, 0.1119], ["Ga", 0.3333, 0.1667, 0.1119], ["Ga", 0.5, 0.5, 0.1119], ["Ga", 0.6667, 0.8333, 0.1119], ["Ga", 0.5, 0.0, 0.1119], ["Ga", 0.6667, 0.3333, 0.1119], ["Ga", 0.8333, 0.6667, 0.1119], ["Ga", 0.8333, 0.1667, 0.1119], ["N", 0.1667, 0.6667, 0.1257], ["N", 0.3333, 1.0, 0.1257], ["N", 0.1667, 0.1667, 0.1257], ["N", 0.3333, 0.5, 0.1257], ["N", 0.5, 0.8333, 0.1257], ["N", 0.5, 0.3333, 0.1257], ["N", 0.6667, 0.6667, 0.1257], ["N", 0.8333, 1.0, 0.1257], ["N", 0.6667, 0.1667, 0.1257], ["N", 0.8333, 0.5, 0.1257], ["N", 0.0, 0.8333, 0.1257], ["N", 1.0, 0.3333, 0.1257], ["Ga", 0.1667, 0.6667, 0.1679], ["Ga", 0.3333, 1.0, 0.1679], ["Ga", 0.1667, 0.1667, 0.1679], ["Ga", 0.3333, 0.5, 0.1679], ["Ga", 0.5, 0.8333, 0.1679], ["Ga", 0.5, 0.3333, 0.1679], ["Ga", 0.6667, 0.6667, 0.1679], ["Ga", 0.8333, 1.0, 0.1679], ["Ga", 0.6667, 0.1667, 0.1679], ["Ga", 0.8333, 0.5, 0.1679], ["Ga", 0.0, 0.8333, 0.1679], ["Ga", 1.0, 0.3333, 0.1679], ["N", 0.0, 0.5, 0.1817], ["N", 0.1667, 0.8333, 0.1817], ["N", 0.0, 0.0, 0.1817], ["N", 0.1667, 0.3333, 0.1817], ["N", 0.3333, 0.6667, 0.1817], ["N", 0.3333, 0.1667, 0.1817], ["N", 0.5, 0.5, 0.1817], ["N", 0.6667, 0.8333, 0.1817], ["N", 0.5, 0.0, 0.1817], ["N", 0.6667, 0.3333, 0.1817], ["N", 0.8333, 0.6667, 0.1817], ["N", 0.8333, 0.1667, 0.1817], ["Ga", 0.0, 0.5, 0.2238], ["Ga", 0.1667, 0.8333, 0.2238], ["Ga", 0.0, 0.0, 0.2238], ["Ga", 0.1667, 0.3333, 0.2238], ["Ga", 0.3333, 0.6667, 0.2238], ["Ga", 0.3333, 0.1667, 0.2238], ["Ga", 0.5, 0.5, 0.2238], ["Ga", 0.6667, 0.8333, 0.2238], ["Ga", 0.5, 0.0, 0.2238], ["Ga", 0.6667, 0.3333, 0.2238], ["Ga", 0.8333, 0.6667, 0.2238], ["Ga", 0.8333, 0.1667, 0.2238], ["N", 0.1667, 0.6667, 0.2376], ["N", 0.3333, 1.0, 0.2376], ["N", 0.1667, 0.1667, 0.2376], ["N", 0.3333, 0.5, 0.2376], ["N", 0.5, 0.8333, 0.2376], ["N", 0.5, 0.3333, 0.2376], ["N", 0.6667, 0.6667, 0.2376], ["N", 0.8333, 1.0, 0.2376], ["N", 0.6667, 0.1667, 0.2376], ["N", 0.8333, 0.5, 0.2376], ["N", 0.0, 0.8333, 0.2376], ["N", 1.0, 0.3333, 0.2376], ["H", 0.3333, 1.0, 0.2596], ["H", 0.1667, 0.1667, 0.2596], ["H", 0.3333, 0.5, 0.2596], ["H", 0.5, 0.8333, 0.2596], ["H", 0.6667, 0.6667, 0.2596], ["H", 0.6667, 0.1667, 0.2596], ["H", 0.8333, 0.5, 0.2596], ["H", 0.0, 0.8333, 0.2596], ["H", 1.0, 0.3333, 0.2596], ["O", 0.3682, 0.1251, 0.7446], ["Ga", 0.2586, 0.3751, 0.7873], ["Ti", 0.3485, 0.5373, 0.7318], ["O", 0.4241, 0.8379, 0.8005], ["O", 0.0733, 0.7987, 0.8616], ["Ti", 0.777, 0.9443, 0.8318], ["O", 0.6393, 0.6701, 0.6825], ["Ti", 0.0772, 0.2072, 0.8433], ["O", 0.829, 0.6813, 0.6442], ["N", 0.9082, 0.3619, 0.6959], ["O", 0.8669, 0.4495, 0.7954], ["O", 0.6175, 0.971, 0.848], ["O", 0.2779, 0.7775, 0.9095], ["N", 0.0737, 0.3169, 0.8004], ["N", 0.4559, 0.2655, 0.8518], ["N", 0.909, 0.8661, 0.7006], ["Ti", 0.9351, 0.529, 0.6797], ["Ga", 0.4778, 0.643, 0.9454], ["O", 0.6408, 0.0709, 0.9007], ["Ga", 0.1108, 0.1745, 0.6685], ["O", 0.1279, 0.3207, 0.6459], ["Ga", 0.2348, 0.7833, 0.8084], ["Ga", 0.9086, 0.7365, 0.7263], ["O", 0.5072, 0.0015, 0.6424], ["O", 0.3698, 0.9815, 0.8718], ["N", 0.3866, 0.5368, 0.8082], ["O", 0.3334, 0.1456, 0.6443], ["Ga", 0.3521, 0.8449, 0.6616], ["O", 0.9679, 0.0369, 0.8145], ["Ga", 0.6285, 0.3418, 0.8715], ["N", 0.7751, 0.5952, 0.7484], ["O", 0.1218, 0.6525, 0.7797], ["N", 0.6451, 0.4708, 0.8102], ["O", 0.0145, 0.6581, 0.9163], ["Ga", 0.5769, 0.0135, 0.8113], ["Ga", 0.9596, 0.2421, 0.9334], ["O", 0.7611, 0.0703, 0.8003], ["O", 0.5886, 0.0288, 0.7431], ["Ga", 0.6773, 0.4391, 0.7256], ["O", 0.6889, 0.8658, 0.6446], ["O", 0.4819, 0.8265, 0.6872], ["N", 0.1934, 0.107, 0.7], ["Ga", 0.4979, 0.8501, 0.7275], ["O", 0.0078, 0.5066, 0.9595], ["O", 0.0373, 0.9829, 0.9619], ["N", 0.1281, 0.2532, 0.9294], ["Ga", 0.9343, 0.1417, 0.7822], ["N", 0.5322, 0.1517, 0.8014], ["O", 0.3531, 0.5543, 0.9109], ["Ga", 0.2562, 0.9646, 0.7232], ["O", 0.7728, 0.5218, 0.6899], ["O", 0.5642, 0.8264, 0.9076], ["O", 0.3839, 0.301, 0.9064], ["N", 0.487, 0.7035, 0.7489], ["Ga", 0.0317, 0.3502, 0.7228], ["O", 0.7501, 0.0262, 0.7004], ["Ga", 0.9588, 0.3147, 0.6593], ["O", 0.1938, 0.0068, 0.9095], ["O", 0.4155, 0.7206, 0.8631], ["Ga", 0.6103, 0.4918, 0.6681], ["O", 0.165, 0.6108, 0.8295], ["Ti", 0.1488, 0.8256, 0.8971], ["Ti", 0.8559, 0.4634, 0.9269], ["Ga", 0.2466, 0.3666, 0.9005], ["O", 0.6248, 0.814, 0.9603], ["O", 0.3193, 0.6483, 0.9618], ["O", 0.6306, 0.1571, 0.6868], ["Ti", 0.1513, 0.6804, 0.7407], ["Ti", 0.1827, 0.9842, 0.6623], ["O", 0.3186, 0.3658, 0.7481], ["Ga", 0.8051, 0.592, 0.7884], ["O", 0.3198, 0.8329, 0.7336], ["O", 0.5437, 0.5632, 0.8594], ["N", 0.7444, 0.2998, 0.8515], ["N", 0.0228, 0.9993, 0.6472], ["Ga", 0.3448, 0.2536, 0.721], ["O", 0.5961, 0.5968, 0.9184], ["Ga", 0.0419, 0.477, 0.8019], ["Ti", 0.3336, 0.1289, 0.8226], ["Ti", 0.0182, 0.8971, 0.8385], ["O", 0.6217, 0.3363, 0.6448], ["O", 0.6628, 0.8014, 0.8097], ["N", 0.6858, 0.4236, 0.9068], ["Ti", 0.5023, 0.1949, 0.6714], ["O", 0.0522, 0.6569, 0.7049], ["Ti", 0.4887, 0.4395, 0.829], ["Ga", 0.5287, 0.1464, 0.7614], ["O", 0.4874, 0.5092, 0.643], ["Ga", 0.0675, 0.9146, 0.7782], ["O", 0.6782, 0.2861, 0.7408], ["O", 0.8529, 0.8606, 0.8546], ["Ga", 0.4954, 0.7131, 0.7899], ["N", 0.1687, 0.5154, 0.7376], ["O", 0.3532, 0.1976, 0.9593], ["O", 0.0135, 0.0452, 0.76], ["Ga", 0.0133, 0.0399, 0.7199], ["O", 0.9055, 0.1423, 0.8603], ["N", 0.8959, 0.3385, 0.9099], ["Ti", 0.6729, 0.0202, 0.6644], ["O", 0.4777, 0.4912, 0.9632], ["N", 0.1837, 0.8315, 0.6462], ["O", 0.5139, 0.9935, 0.9596], ["Ga", 0.4691, 0.65, 0.6677], ["Ga", 0.697, 0.3258, 0.8149], ["O", 0.9857, 0.4872, 0.6431], ["O", 0.3549, 0.5173, 0.6943], ["Ga", 0.3149, 0.1367, 0.8809], ["Ti", 0.4872, 0.909, 0.8789], ["O", 0.3546, 0.687, 0.6433], ["Ti", 0.5445, 0.4063, 0.9322], ["O", 0.6893, 0.4002, 0.9595], ["N", 0.169, 0.0921, 0.851], ["N", 0.5122, 0.3382, 0.6986], ["Ti", 0.7431, 0.167, 0.7211], ["O", 0.8942, 0.214, 0.7471], ["O", 0.3261, 0.2641, 0.8028], ["N", 0.2077, 0.3779, 0.8607], ["O", 0.3485, 0.9957, 0.6872], ["N", 0.8098, 0.1214, 0.9564], ["Ga", 0.2931, 0.5582, 0.8427], ["Ga", 0.7997, 0.2139, 0.8781], ["Ti", 0.6425, 0.9853, 0.9384], ["Ti", 0.5173, 0.6534, 0.8894], ["N", 0.0893, 0.841, 0.7434], ["O", 0.0297, 0.2046, 0.701], ["O", 0.9302, 0.7733, 0.802], ["N", 0.8151, 0.156, 0.6433], ["Ti", 0.1762, 0.6734, 0.9424], ["Ga", 0.1787, 0.1179, 0.9409], ["O", 0.1815, 0.8075, 0.9625], ["Ti", 0.8116, 0.8119, 0.6661], ["N", 0.2072, 0.9411, 0.8072]]}, "structure_after_r2scan": {"lattice_angstrom": [[9.567, 5.524, 0.0], [-9.567, 5.524, 0.0], [0.0, 0.0, 46.415]], "sites_fractional": [["Ga", 0.9991, 0.4997, 0.6041], ["Ga", 0.1645, 0.8311, 0.6063], ["Ga", 0.0042, 0.0026, 0.6059], ["Ga", 0.1643, 0.3344, 0.604], ["Ga", 0.3341, 0.6686, 0.6043], ["Ga", 0.3314, 0.167, 0.6059], ["Ga", 0.4991, 0.5021, 0.6039], ["Ga", 0.6691, 0.8384, 0.6037], ["Ga", 0.4998, 0.0024, 0.6025], ["Ga", 0.6607, 0.3321, 0.6051], ["Ga", 0.8341, 0.6716, 0.6032], ["Ga", 0.8312, 0.1655, 0.6034], ["N", 0.166, 0.666, 0.5909], ["N", 0.331, 0.0008, 0.5911], ["N", 0.1683, 0.1698, 0.5909], ["N", 0.3315, 0.501, 0.5909], ["N", 0.5015, 0.8357, 0.5901], ["N", 0.4962, 0.3338, 0.5908], ["N", 0.6659, 0.6697, 0.5903], ["N", 0.8374, 0.0012, 0.5902], ["N", 0.6656, 0.1702, 0.5901], ["N", 0.8301, 0.4999, 0.5919], ["N", 0.0025, 0.8356, 0.5905], ["N", 0.9985, 0.3339, 0.5901], ["Ga", 0.1667, 0.6671, 0.5489], ["Ga", 0.3324, 0.0002, 0.549], ["Ga", 0.167, 0.1668, 0.549], ["Ga", 0.3329, 0.5001, 0.5487], ["Ga", 0.5004, 0.8335, 0.5483], ["Ga", 0.499, 0.3328, 0.5488], ["Ga", 0.6666, 0.6673, 0.5484], ["Ga", 0.8345, 0.0, 0.5486], ["Ga", 0.6667, 0.1675, 0.5483], ["Ga", 0.8327, 0.4997, 0.549], ["Ga", 0.0011, 0.8344, 0.5488], ["Ga", 0.0, 0.3334, 0.5484], ["N", 0.0, 0.5, 0.5348], ["N", 0.1667, 0.8333, 0.5348], ["N", 0.0, 0.0, 0.5348], ["N", 0.1667, 0.3333, 0.5348], ["N", 0.3333, 0.6667, 0.5348], ["N", 0.3333, 0.1667, 0.5348], ["N", 0.5, 0.5, 0.5348], ["N", 0.6667, 0.8333, 0.5348], ["N", 0.5, 0.0, 0.5348], ["N", 0.6667, 0.3333, 0.5348], ["N", 0.8333, 0.6667, 0.5348], ["N", 0.8333, 0.1667, 0.5348], ["Ga", 0.0, 0.5, 0.4926], ["Ga", 0.1667, 0.8333, 0.4926], ["Ga", 0.0, 0.0, 0.4926], ["Ga", 0.1667, 0.3333, 0.4926], ["Ga", 0.3333, 0.6667, 0.4926], ["Ga", 0.3333, 0.1667, 0.4926], ["Ga", 0.5, 0.5, 0.4926], ["Ga", 0.6667, 0.8333, 0.4926], ["Ga", 0.5, 0.0, 0.4926], ["Ga", 0.6667, 0.3333, 0.4926], ["Ga", 0.8333, 0.6667, 0.4926], ["Ga", 0.8333, 0.1667, 0.4926], ["N", 0.1667, 0.6667, 0.4788], ["N", 0.3333, 1.0, 0.4788], ["N", 0.1667, 0.1667, 0.4788], ["N", 0.3333, 0.5, 0.4788], ["N", 0.5, 0.8333, 0.4788], ["N", 0.5, 0.3333, 0.4788], ["N", 0.6667, 0.6667, 0.4788], ["N", 0.8333, 1.0, 0.4788], ["N", 0.6667, 0.1667, 0.4788], ["N", 0.8333, 0.5, 0.4788], ["N", 0.0, 0.8333, 0.4788], ["N", 1.0, 0.3333, 0.4788], ["Ga", 0.1667, 0.6667, 0.4366], ["Ga", 0.3333, 1.0, 0.4366], ["Ga", 0.1667, 0.1667, 0.4366], ["Ga", 0.3333, 0.5, 0.4366], ["Ga", 0.5, 0.8333, 0.4366], ["Ga", 0.5, 0.3333, 0.4366], ["Ga", 0.6667, 0.6667, 0.4366], ["Ga", 0.8333, 1.0, 0.4366], ["Ga", 0.6667, 0.1667, 0.4366], ["Ga", 0.8333, 0.5, 0.4366], ["Ga", 0.0, 0.8333, 0.4366], ["Ga", 1.0, 0.3333, 0.4366], ["N", 0.0, 0.5, 0.4228], ["N", 0.1667, 0.8333, 0.4228], ["N", 0.0, 0.0, 0.4228], ["N", 0.1667, 0.3333, 0.4228], ["N", 0.3333, 0.6667, 0.4228], ["N", 0.3333, 0.1667, 0.4228], ["N", 0.5, 0.5, 0.4228], ["N", 0.6667, 0.8333, 0.4228], ["N", 0.5, 0.0, 0.4228], ["N", 0.6667, 0.3333, 0.4228], ["N", 0.8333, 0.6667, 0.4228], ["N", 0.8333, 0.1667, 0.4228], ["Ga", 0.0, 0.5, 0.3807], ["Ga", 0.1667, 0.8333, 0.3807], ["Ga", 0.0, 0.0, 0.3807], ["Ga", 0.1667, 0.3333, 0.3807], ["Ga", 0.3333, 0.6667, 0.3807], ["Ga", 0.3333, 0.1667, 0.3807], ["Ga", 0.5, 0.5, 0.3807], ["Ga", 0.6667, 0.8333, 0.3807], ["Ga", 0.5, 0.0, 0.3807], ["Ga", 0.6667, 0.3333, 0.3807], ["Ga", 0.8333, 0.6667, 0.3807], ["Ga", 0.8333, 0.1667, 0.3807], ["N", 0.1667, 0.6667, 0.3669], ["N", 0.3333, 1.0, 0.3669], ["N", 0.1667, 0.1667, 0.3669], ["N", 0.3333, 0.5, 0.3669], ["N", 0.5, 0.8333, 0.3669], ["N", 0.5, 0.3333, 0.3669], ["N", 0.6667, 0.6667, 0.3669], ["N", 0.8333, 1.0, 0.3669], ["N", 0.6667, 0.1667, 0.3669], ["N", 0.8333, 0.5, 0.3669], ["N", 0.0, 0.8333, 0.3669], ["N", 1.0, 0.3333, 0.3669], ["H", 0.3333, 1.0, 0.3449], ["H", 0.1667, 0.1667, 0.3449], ["H", 0.3333, 0.5, 0.3449], ["H", 0.5, 0.8333, 0.3449], ["H", 0.6667, 0.6667, 0.3449], ["H", 0.6667, 0.1667, 0.3449], ["H", 0.8333, 0.5, 0.3449], ["H", 0.0, 0.8333, 0.3449], ["H", 1.0, 0.3333, 0.3449], ["Ga", 0.002, 0.4988, 0.0], ["Ga", 0.1672, 0.8328, 0.0003], ["Ga", 0.0019, 0.9985, 0.9982], ["Ga", 0.1678, 0.3321, 0.0049], ["Ga", 0.3333, 0.6678, 0.0012], ["Ga", 0.3381, 0.1691, 0.9977], ["Ga", 0.4973, 0.4934, 0.0014], ["Ga", 0.6646, 0.8318, 0.9996], ["Ga", 0.5004, 0.9997, 0.9982], ["Ga", 0.6684, 0.3372, 0.9977], ["Ga", 0.8338, 0.6648, 0.0065], ["Ga", 0.829, 0.1576, 0.9966], ["N", 0.1661, 0.6643, 0.0148], ["N", 0.3343, 0.0006, 0.0128], ["N", 0.1695, 0.1667, 0.0137], ["N", 0.3328, 0.5, 0.0148], ["N", 0.4995, 0.8336, 0.0143], ["N", 0.5029, 0.3316, 0.0143], ["N", 0.6656, 0.6644, 0.0138], ["N", 0.834, 0.9953, 0.0133], ["N", 0.6684, 0.1694, 0.0121], ["N", 0.8362, 0.4987, 0.0142], ["N", 0.0008, 0.8312, 0.0144], ["N", 0.997, 0.3277, 0.0127], ["Ga", 0.1667, 0.6665, 0.0561], ["Ga", 0.3345, 0.0007, 0.055], ["Ga", 0.1675, 0.1657, 0.0559], ["Ga", 0.3336, 0.5009, 0.0568], ["Ga", 0.5, 0.8343, 0.0558], ["Ga", 0.5004, 0.3321, 0.0557], ["Ga", 0.6655, 0.6671, 0.0564], ["Ga", 0.8337, 0.9997, 0.0551], ["Ga", 0.6668, 0.167, 0.0545], ["Ga", 0.8332, 0.498, 0.0565], ["Ga", 0.0017, 0.8346, 0.0565], ["Ga", 0.9981, 0.3318, 0.0557], ["N", 0.0, 0.5, 0.0697], ["N", 0.1667, 0.8333, 0.0697], ["N", 0.0, 0.0, 0.0697], ["N", 0.1667, 0.3333, 0.0697], ["N", 0.3333, 0.6667, 0.0697], ["N", 0.3333, 0.1667, 0.0697], ["N", 0.5, 0.5, 0.0697], ["N", 0.6667, 0.8333, 0.0697], ["N", 0.5, 0.0, 0.0697], ["N", 0.6667, 0.3333, 0.0697], ["N", 0.8333, 0.6667, 0.0697], ["N", 0.8333, 0.1667, 0.0697], ["Ga", 0.0, 0.5, 0.1119], ["Ga", 0.1667, 0.8333, 0.1119], ["Ga", 0.0, 0.0, 0.1119], ["Ga", 0.1667, 0.3333, 0.1119], ["Ga", 0.3333, 0.6667, 0.1119], ["Ga", 0.3333, 0.1667, 0.1119], ["Ga", 0.5, 0.5, 0.1119], ["Ga", 0.6667, 0.8333, 0.1119], ["Ga", 0.5, 0.0, 0.1119], ["Ga", 0.6667, 0.3333, 0.1119], ["Ga", 0.8333, 0.6667, 0.1119], ["Ga", 0.8333, 0.1667, 0.1119], ["N", 0.1667, 0.6667, 0.1257], ["N", 0.3333, 1.0, 0.1257], ["N", 0.1667, 0.1667, 0.1257], ["N", 0.3333, 0.5, 0.1257], ["N", 0.5, 0.8333, 0.1257], ["N", 0.5, 0.3333, 0.1257], ["N", 0.6667, 0.6667, 0.1257], ["N", 0.8333, 1.0, 0.1257], ["N", 0.6667, 0.1667, 0.1257], ["N", 0.8333, 0.5, 0.1257], ["N", 0.0, 0.8333, 0.1257], ["N", 1.0, 0.3333, 0.1257], ["Ga", 0.1667, 0.6667, 0.1679], ["Ga", 0.3333, 1.0, 0.1679], ["Ga", 0.1667, 0.1667, 0.1679], ["Ga", 0.3333, 0.5, 0.1679], ["Ga", 0.5, 0.8333, 0.1679], ["Ga", 0.5, 0.3333, 0.1679], ["Ga", 0.6667, 0.6667, 0.1679], ["Ga", 0.8333, 1.0, 0.1679], ["Ga", 0.6667, 0.1667, 0.1679], ["Ga", 0.8333, 0.5, 0.1679], ["Ga", 0.0, 0.8333, 0.1679], ["Ga", 1.0, 0.3333, 0.1679], ["N", 0.0, 0.5, 0.1817], ["N", 0.1667, 0.8333, 0.1817], ["N", 0.0, 0.0, 0.1817], ["N", 0.1667, 0.3333, 0.1817], ["N", 0.3333, 0.6667, 0.1817], ["N", 0.3333, 0.1667, 0.1817], ["N", 0.5, 0.5, 0.1817], ["N", 0.6667, 0.8333, 0.1817], ["N", 0.5, 0.0, 0.1817], ["N", 0.6667, 0.3333, 0.1817], ["N", 0.8333, 0.6667, 0.1817], ["N", 0.8333, 0.1667, 0.1817], ["Ga", 0.0, 0.5, 0.2238], ["Ga", 0.1667, 0.8333, 0.2238], ["Ga", 0.0, 0.0, 0.2238], ["Ga", 0.1667, 0.3333, 0.2238], ["Ga", 0.3333, 0.6667, 0.2238], ["Ga", 0.3333, 0.1667, 0.2238], ["Ga", 0.5, 0.5, 0.2238], ["Ga", 0.6667, 0.8333, 0.2238], ["Ga", 0.5, 0.0, 0.2238], ["Ga", 0.6667, 0.3333, 0.2238], ["Ga", 0.8333, 0.6667, 0.2238], ["Ga", 0.8333, 0.1667, 0.2238], ["N", 0.1667, 0.6667, 0.2376], ["N", 0.3333, 1.0, 0.2376], ["N", 0.1667, 0.1667, 0.2376], ["N", 0.3333, 0.5, 0.2376], ["N", 0.5, 0.8333, 0.2376], ["N", 0.5, 0.3333, 0.2376], ["N", 0.6667, 0.6667, 0.2376], ["N", 0.8333, 1.0, 0.2376], ["N", 0.6667, 0.1667, 0.2376], ["N", 0.8333, 0.5, 0.2376], ["N", 0.0, 0.8333, 0.2376], ["N", 1.0, 0.3333, 0.2376], ["H", 0.3333, 1.0, 0.2596], ["H", 0.1667, 0.1667, 0.2596], ["H", 0.3333, 0.5, 0.2596], ["H", 0.5, 0.8333, 0.2596], ["H", 0.6667, 0.6667, 0.2596], ["H", 0.6667, 0.1667, 0.2596], ["H", 0.8333, 0.5, 0.2596], ["H", 0.0, 0.8333, 0.2596], ["H", 1.0, 0.3333, 0.2596], ["O", 0.3817, 0.1272, 0.7454], ["Ga", 0.2678, 0.3792, 0.7871], ["Ti", 0.3596, 0.5384, 0.7306], ["O", 0.4347, 0.8387, 0.8004], ["O", 0.0735, 0.7954, 0.8634], ["Ti", 0.7904, 0.9462, 0.8302], ["O", 0.6532, 0.6793, 0.6841], ["Ti", 0.091, 0.2069, 0.8421], ["O", 0.8355, 0.6953, 0.6428], ["N", 0.9088, 0.3538, 0.6963], ["O", 0.8769, 0.4503, 0.7948], ["O", 0.6354, 0.9748, 0.847], ["O", 0.2397, 0.75, 0.9084], ["N", 0.0826, 0.317, 0.7997], ["N", 0.4624, 0.2637, 0.8512], ["N", 0.9481, 0.8663, 0.6962], ["Ti", 0.9385, 0.5182, 0.6793], ["Ga", 0.4808, 0.6435, 0.9441], ["O", 0.6662, 0.0688, 0.9007], ["Ga", 0.1643, 0.1908, 0.6655], ["O", 0.1419, 0.3214, 0.6444], ["Ga", 0.2446, 0.784, 0.8079], ["Ga", 0.9304, 0.7343, 0.7245], ["O", 0.5041, 0.0041, 0.6427], ["O", 0.4052, 0.9992, 0.8736], ["N", 0.3972, 0.5386, 0.8083], ["O", 0.3189, 0.1598, 0.647], ["Ga", 0.3495, 0.8469, 0.6619], ["O", 0.9831, 0.0374, 0.8129], ["Ga", 0.6331, 0.3343, 0.8708], ["N", 0.7913, 0.5964, 0.7467], ["O", 0.1347, 0.6513, 0.7792], ["N", 0.6539, 0.4709, 0.8092], ["O", 0.9796, 0.6479, 0.9203], ["Ga", 0.5895, 0.0146, 0.8105], ["Ga", 0.963, 0.2414, 0.9332], ["O", 0.7747, 0.0731, 0.7995], ["O", 0.6022, 0.0293, 0.7435], ["Ga", 0.6897, 0.4387, 0.7246], ["O", 0.6808, 0.8601, 0.6445], ["O", 0.4901, 0.8323, 0.6871], ["N", 0.2043, 0.111, 0.7012], ["Ga", 0.5079, 0.8512, 0.7276], ["O", 0.0078, 0.4969, 0.9604], ["O", 0.043, 0.9824, 0.9621], ["N", 0.1303, 0.2496, 0.9288], ["Ga", 0.9464, 0.1422, 0.7808], ["N", 0.5432, 0.1523, 0.8016], ["O", 0.3563, 0.5483, 0.91], ["Ga", 0.2691, 0.9672, 0.7242], ["O", 0.776, 0.5158, 0.6869], ["O", 0.5594, 0.8193, 0.9094], ["O", 0.383, 0.2919, 0.906], ["N", 0.4931, 0.7018, 0.7487], ["Ga", 0.0432, 0.3493, 0.7217], ["O", 0.7617, 0.027, 0.6992], ["Ga", 0.9717, 0.2963, 0.6618], ["O", 0.1934, 0.9998, 0.9098], ["O", 0.4283, 0.722, 0.863], ["Ga", 0.6051, 0.4924, 0.671], ["O", 0.174, 0.6114, 0.8294], ["Ti", 0.1135, 0.8059, 0.9008], ["Ti", 0.8434, 0.4515, 0.9278], ["Ga", 0.249, 0.3608, 0.8993], ["O", 0.6281, 0.8115, 0.9608], ["O", 0.3205, 0.6478, 0.9613], ["O", 0.6264, 0.1498, 0.6878], ["Ti", 0.1627, 0.6814, 0.7406], ["Ti", 0.1375, 0.9465, 0.668], ["O", 0.3255, 0.3681, 0.7479], ["Ga", 0.8144, 0.592, 0.7871], ["O", 0.3318, 0.8352, 0.7335], ["O", 0.5504, 0.5582, 0.8596], ["N", 0.758, 0.3042, 0.8512], ["N", 0.0265, 0.0033, 0.6467], ["Ga", 0.3546, 0.2537, 0.7224], ["O", 0.5992, 0.5923, 0.9184], ["Ga", 0.0511, 0.4766, 0.8018], ["Ti", 0.3424, 0.1307, 0.8217], ["Ti", 0.0288, 0.8957, 0.838], ["O", 0.6133, 0.3198, 0.6445], ["O", 0.6741, 0.8028, 0.8086], ["N", 0.6769, 0.4053, 0.9072], ["Ti", 0.4979, 0.1894, 0.6712], ["O", 0.0485, 0.6493, 0.7056], ["Ti", 0.4982, 0.4395, 0.8282], ["Ga", 0.5423, 0.1469, 0.7617], ["O", 0.5018, 0.5211, 0.6432], ["Ga", 0.0737, 0.9145, 0.7778], ["O", 0.6907, 0.2868, 0.7406], ["O", 0.8646, 0.8646, 0.8539], ["Ga", 0.5048, 0.7138, 0.7896], ["N", 0.1791, 0.5179, 0.7354], ["O", 0.3558, 0.1972, 0.9591], ["O", 0.0156, 0.0406, 0.7574], ["Ga", 0.021, 0.0456, 0.717], ["O", 0.9213, 0.1459, 0.8594], ["N", 0.9048, 0.3422, 0.91], ["Ti", 0.6729, 0.0221, 0.6648], ["O", 0.4739, 0.4893, 0.9629], ["N", 0.1752, 0.826, 0.647], ["O", 0.5189, 0.9932, 0.9592], ["Ga", 0.4841, 0.6667, 0.6673], ["Ga", 0.7084, 0.3275, 0.8144], ["O", 0.9923, 0.4764, 0.644], ["O", 0.373, 0.5244, 0.693], ["Ga", 0.322, 0.1247, 0.8807], ["Ti", 0.5117, 0.9192, 0.8782], ["O", 0.3573, 0.6917, 0.6437], ["Ti", 0.5384, 0.3996, 0.9317], ["O", 0.6899, 0.3995, 0.9601], ["N", 0.1774, 0.0878, 0.8511], ["N", 0.5184, 0.3386, 0.6991], ["Ti", 0.7522, 0.1685, 0.7204], ["O", 0.9071, 0.2113, 0.7454], ["O", 0.334, 0.2662, 0.8025], ["N", 0.2183, 0.3782, 0.8594], ["O", 0.3417, 0.9895, 0.6865], ["N", 0.8157, 0.1202, 0.9569], ["Ga", 0.303, 0.5609, 0.8425], ["Ga", 0.8192, 0.2214, 0.8773], ["Ti", 0.6493, 0.9827, 0.9388], ["Ti", 0.5217, 0.6499, 0.8886], ["N", 0.1035, 0.8416, 0.7438], ["O", 0.0472, 0.2155, 0.6957], ["O", 0.939, 0.7712, 0.8013], ["N", 0.8167, 0.1545, 0.6436], ["Ti", 0.1687, 0.66, 0.943], ["Ga", 0.1818, 0.1151, 0.9398], ["O", 0.1772, 0.7999, 0.9621], ["Ti", 0.8165, 0.8153, 0.6652], ["N", 0.2151, 0.9403, 0.8074]]}, "definitions": "The barrier for holes is the channel's valence edge less the insulator's, and that for electrons is the insulator's conduction edge less the channel's. By our own rule, the glass's valence edge passes over one filled level for every 20 anions, which in oxides usually puts it 0.2 to 0.7 eV under the highest, and with nitrogen can put it further. Its conduction edge passes over up to as many empty levels that are spread over fewer than ten atoms.", "run_times": ["r²SCAN and HSE06 on the channel's crystal (4 atoms): 11 s on 16 vCPUs (Intel Xeon).", "melt, quench and vibrations of the glass with PET-MAD, 6 runs (119 atoms): 2,695 to 4,196 s each on 4 vCPUs (AMD EPYC).", "r²SCAN relaxation of the glass in the DFT code, 6 runs (119 atoms): 353 to 992 s each on 16 vCPUs (Intel Xeon).", "levels of the glass in the DFT code, once with HSE06 and twice with dielectric-dependent PBE0, 6 runs (119 atoms): 657 to 933 s each on 16 vCPUs (Intel Xeon).", "melt and quench of the insulator on the channel with PET-MAD, 10 runs (300 atoms): 1,339 to 2,531 s each on 16 vCPUs (AMD EPYC).", "r²SCAN relaxation of the stack in the DFT code, 10 runs (390 atoms): 458 to 1,403 s each on 16 vCPUs (Intel Xeon)."]}